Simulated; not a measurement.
{"subject": "Diffusion of Al in place of Hf, with one Hf vacancy, at charge -5, along the (111) twin boundary of HfO2 (monoclinic)", "series": ["Vacancies, alone or with a guest, diffusing along the (111) twin boundary of HfO2 (monoclinic), in which the moving element or its charge changes", "Diffusion of Al in place of Hf, with one Hf vacancy, at charge -5, along grain boundaries of HfO2 (monoclinic), in which the boundary changes"], "method": "Plane-wave PAW r²SCAN, at a cutoff of 540 eV, with no spin–orbit coupling, zero-point energy, tunnelling or entropy. The periodic cell has 396 sites and one defect, 12.4 Å from its images. Its size is fixed, as are the atoms at its second boundary, 16.5 Å away on one side and 14.7 Å on the other side. The perfect crystal's cell has 240 sites, and meshes that are about as dense. A learned potential proposed the defect's forms and the hops between them, some of several atoms at once, within about 4.5 Å of the boundary. An optimiser of ours then relaxed on r²SCAN's forces the forms that might be lowest, and the forms and saddles of the lowest routes, aiming at 0.03 eV/Å, on 2 k-points and with a Gaussian smearing of 0.01 eV. Those runs had no spin. For some lesser hop it found only a path that stays under the route's top, and no saddle. Hops in which atoms pass from site to site in a ring round the cell were left out. Each relaxed hop was traced from end to end, in steps that move no atom by more than about 0.7 Å, so a short one may have no points but its ends and its top. No frequencies were calculated. Each energy is a single point on 2 k-points, with a search for lower electronic states, extrapolated from a smearing of 0.01 eV. In the hybrids that search is the program's lighter one. The other methods are such single points on r²SCAN's deciding structures, on 2 k-points, scaled to their own volume of HfO2: HSE06 (510 eV, lengths × 1), DD-PBE0 (510 eV, lengths × 1.001) and PBEsol (510 eV, lengths × 0.9974). Lengths, charges and moments are r²SCAN's. DD-PBE0 is a dielectric-dependent hybrid, whose share of exact exchange, 0.22, is one over r²SCAN's electronic permittivity of the host. The cell's charge is fixed, on a uniform background, with no correction for its images. Levels are means over the k-points, counted from the perfect crystal's valence edge. One with little share near the defect is the host's. The cell's charge bends the bands, and so shifts them by tenths of an eV or more. A route is a chain of hops that carries Al on without end, at least partly along the named direction, and its migration barrier is its highest point over that defect's lowest form. A guest and its vacancy or extra atom travel together, within about half the cell's width, so routes on which they part are left out. The perfect crystal's search was also given the hops of a route that a separate search of ours had found. Of the host's atoms only Hf was sent from site to site, so forms and routes with antisites weren't sought, though any that turned up count. They could raise or lower the barrier. Each migration barrier counts from the lowest state in its own cell, so where the boundary binds the mover it can have a higher one than the crystal and still carry more.", "known_errors": "In random cases with a gap, a second search, twice as hard and on another potential, changed the easiest direction's value by 0.14 eV on average (10% of the mean value), and by over 0.1 eV in 2 of 12, and the other direction's by 0.05 eV on average (3% of the mean value), and by over 0.1 eV in 1 of 10. In tests, mostly of metals' grain boundaries, a new search in a cell of about twice the area changed the easiest direction's value by 0.15 eV on average (8% of the mean value), and by over 0.1 eV in 7 of 12, and the other direction's by 0.13 eV on average (6% of the mean value), and by over 0.1 eV in 3 of 11. One ordered boundary or interface at 0 K isn't a real one, which is more disordered and has many routes.", "lab_check": "This sort missed its lab check, of migration barriers in oxides. The mean error of r²SCAN was 2.69 eV for 6 measured activation energies, none in HfO₂ (75% of their size, with all of ours too low). Differences between movers in one oxide were off by 2.33 eV, or 166% of their measured size. A measured one can include the cost of forming the defect, which a migration barrier doesn't.", "clean_boundary": {"method": "r²SCAN", "crystal": "monoclinic", "disorientation_deg": 114.03, "energy_J_m2": 1.051, "excess_volume_A": 0.11, "work_of_separation_J_m2": 1.89, "roomiest_hole_radius_A": 2.18, "roomiest_hole_radius_in_the_bulk_A": 2.03, "repeat_in_coincidence_cells": 1, "found_by": "A search of 1,242 trials on interatomic potentials, ranked by the learned PET-MAD, varied the grains' slide, the boundary's number of atoms and its repeat, at the crystal's composition. r²SCAN relaxed the lowest candidates, and this is the lowest of those that ended soundly, or the simplest that ties with it.", "electron's_potential_in_the_upper_grain_over_the_lower_eV": -0.22}, "gap_of_the_perfect_crystal_eV": {"r²SCAN": 4.59, "HSE06": 5.68, "DD-PBE0": 6.15, "PBEsol": 4.0}, "doubts": ["Some of these results are doubtful; see the notes after them."], "in_the_perfect_crystal": [{"defect": "Al in place of Hf, with one Hf vacancy", "searched": {"PET-MAD": {"starts": 73, "forms": 76, "paths": 126}, "r²SCAN": {"forms": 33, "paths": 18, "further_tops_looked_at": 3}}, "forms": [{"form": "A", "Al": {"neighbours_A": {"O": [1.81, 1.86, 1.86, 1.88, 1.94]}, "next_atom_beyond_those_A": 2.97, "Voronoi_volume_A3": 8.4, "from_the_nearest_Hf_site_A": 1.86, "Bader_charge_e": 2.59}, "emptiest_Hf_site_before_it_was_emptied": {"neighbours_A": {"O": [2.04, 2.05, 2.14, 2.14, 2.16, 2.24, 2.25]}, "next_atom_beyond_those_A": 3.31, "Voronoi_volume_A3": 9.2}, "nearest_atom_to_that_site_now_A": 2.14, "Al_to_that_A": 2.73, "levels": {"r²SCAN": {"highest_filled": {"eV": 0.14, "share_near_the_defect": 0.41}, "lowest_empty": {"eV": 4.65, "share_near_the_defect": 0.02}}, "HSE06": {"highest_filled": {"eV": 0.14, "share_near_the_defect": 0.39}, "lowest_empty": {"eV": 5.75, "share_near_the_defect": 0.02}}}, "over_the_lowest_form_eV": {"r²SCAN": 0.0}}, {"form": "B", "Al": {"neighbours_A": {"O": [1.68, 1.69, 1.8, 1.89]}, "next_atom_beyond_those_A": 2.89, "Voronoi_volume_A3": 9.5, "from_the_nearest_Hf_site_A": 1.84, "Bader_charge_e": 2.58}, "emptiest_Hf_site_before_it_was_emptied": {"neighbours_A": {"O": [2.04, 2.05, 2.14, 2.14, 2.16, 2.24, 2.25]}, "next_atom_beyond_those_A": 3.31, "Voronoi_volume_A3": 9.2}, "nearest_atom_to_that_site_now_A": 1.88, "Al_to_that_A": 1.88, "levels": {"r²SCAN": {"highest_filled": {"eV": 0.29, "share_near_the_defect": 0.62}, "lowest_empty": {"eV": 4.64, "share_near_the_defect": 0.01}}}, "over_the_lowest_form_eV": {"r²SCAN": 0.08}}, {"form": "C", "Al": {"neighbours_A": {"O": [1.77, 1.84, 1.94, 2.0, 2.1, 2.24]}, "next_atom_beyond_those_A": 2.99, "Voronoi_volume_A3": 7.9, "from_the_nearest_Hf_site_A": 0.34, "Bader_charge_e": 2.59}, "emptiest_Hf_site_before_it_was_emptied": {"neighbours_A": {"O": [2.04, 2.05, 2.14, 2.14, 2.16, 2.24, 2.25]}, "next_atom_beyond_those_A": 3.31, "Voronoi_volume_A3": 9.2}, "nearest_atom_to_that_site_now_A": 2.14, "Al_to_that_A": 3.99, "levels": {"r²SCAN": {"highest_filled": {"eV": 0.86, "share_near_the_defect": 0.89}, "lowest_empty": {"eV": 4.63, "share_near_the_defect": 0.01}}}, "over_the_lowest_form_eV": {"r²SCAN": 0.23}}, {"form": "D", "Al": {"neighbours_A": {"O": [1.76, 1.87, 1.89, 1.91, 2.25]}, "next_atom_beyond_those_A": 2.72, "Voronoi_volume_A3": 8.5, "from_the_nearest_Hf_site_A": 0.53, "Bader_charge_e": 2.59}, "emptiest_Hf_site_before_it_was_emptied": {"neighbours_A": {"O": [2.04, 2.05, 2.14, 2.14, 2.16, 2.24, 2.25]}, "next_atom_beyond_those_A": 3.31, "Voronoi_volume_A3": 9.2}, "nearest_atom_to_that_site_now_A": 2.11, "Al_to_that_A": 2.99, "levels": {"r²SCAN": {"highest_filled": {"eV": 0.42, "share_near_the_defect": 0.77}, "lowest_empty": {"eV": 4.64, "share_near_the_defect": 0.01}}}, "over_the_lowest_form_eV": {"r²SCAN": 0.57}}, {"form": "E", "Al": {"neighbours_A": {"O": [1.76, 1.91, 1.93, 1.94, 1.97]}, "next_atom_beyond_those_A": 3.01, "Voronoi_volume_A3": 8.8, "from_the_nearest_Hf_site_A": 1.28, "Bader_charge_e": 2.59}, "emptiest_Hf_site_before_it_was_emptied": {"neighbours_A": {"O": [2.04, 2.05, 2.14, 2.14, 2.16, 2.24, 2.25]}, "next_atom_beyond_those_A": 3.31, "Voronoi_volume_A3": 9.2}, "nearest_atom_to_that_site_now_A": 2.16, "Al_to_that_A": 2.51, "levels": {"r²SCAN": {"highest_filled": {"eV": 0.49, "share_near_the_defect": 0.74}, "lowest_empty": {"eV": 4.63, "share_near_the_defect": 0.01}}}, "over_the_lowest_form_eV": {"r²SCAN": 0.57}}, {"form": "F", "Al": {"neighbours_A": {"O": [1.79, 1.89, 1.89, 2.04, 2.13]}, "next_atom_beyond_those_A": 2.54, "Voronoi_volume_A3": 8.6, "from_the_nearest_Hf_site_A": 0.29, "Bader_charge_e": 2.59}, "emptiest_Hf_site_before_it_was_emptied": {"neighbours_A": {"O": [2.04, 2.05, 2.14, 2.14, 2.16, 2.24, 2.25]}, "next_atom_beyond_those_A": 3.31, "Voronoi_volume_A3": 9.2}, "nearest_atom_to_that_site_now_A": 2.12, "Al_to_that_A": 3.38, "levels": {"r²SCAN": {"highest_filled": {"eV": 0.55, "share_near_the_defect": 0.87}, "lowest_empty": {"eV": 4.64, "share_near_the_defect": 0.01}}}, "over_the_lowest_form_eV": {"r²SCAN": 0.88}}], "main_hops": [{"hop": 1, "between_forms": ["E", "D"], "atoms_that_move_A": [["Al", 2.12]], "Al_at_the_top": {"neighbours_A": {"O": [1.67, 1.73, 1.74]}, "next_atom_beyond_those_A": 2.75, "Voronoi_volume_A3": 10.8, "Bader_charge_e": 2.55}, "levels": {"r²SCAN": {"highest_filled": {"eV": 0.27, "share_near_the_defect": 0.37}, "lowest_empty": {"eV": 4.64, "share_near_the_defect": 0.01}}}, "top_over_its_two_ends_eV": {"r²SCAN": [0.8, 0.8]}, "top_over_the_lowest_form_eV": {"r²SCAN": 1.37}}, {"hop": 2, "between_forms": ["F", "C"], "atoms_that_move_A": [["Hf", 2.62]], "Hf_at_the_top": {"neighbours_A": {"O": [1.88, 1.93, 2.02]}, "next_atom_beyond_those_A": 2.37, "Voronoi_volume_A3": 11.6, "Bader_charge_e": 2.67}, "levels": {"r²SCAN": {"highest_filled": {"eV": 0.69, "share_near_the_defect": 0.83}, "lowest_empty": {"eV": 4.64, "share_near_the_defect": 0.02}}, "HSE06": {"highest_filled": {"eV": 0.71, "share_near_the_defect": 0.83}, "lowest_empty": {"eV": 5.74, "share_near_the_defect": 0.02}}}, "top_over_its_two_ends_eV": {"r²SCAN": [1.25, 1.9]}, "top_over_the_lowest_form_eV": {"r²SCAN": 2.13}}], "lowest_route_in_any_direction": {"hops_in_a_repeat": 12, "repeat_A": 5.29, "highest_hop": 2, "migration_barrier_eV": {"r²SCAN": 2.13, "HSE06": 2.24, "DD-PBE0": 2.21, "PBEsol": 2.1}}}], "at_the_boundary": [{"defect": "Al in place of Hf, with one Hf vacancy", "searched": {"PET-MAD": {"starts": 292, "forms": 371, "paths": 164}, "r²SCAN": {"forms": 37, "paths": 16, "further_tops_looked_at": 5}}, "forms": [{"form": "A", "Al": {"height_A": 2.05, "neighbours_A": {"O": [1.79, 1.89, 1.89, 1.9, 1.98]}, "next_atom_beyond_those_A": 2.6, "Voronoi_volume_A3": 8.2, "from_the_nearest_Hf_site_A": 0.45, "Bader_charge_e": 2.59}, "emptiest_Hf_site_before_it_was_emptied": {"height_A": 1.57, "neighbours_A": {"O": [1.97, 2.1, 2.16, 2.18, 2.19, 2.28, 2.45]}, "next_atom_beyond_those_A": 3.34, "Voronoi_volume_A3": 9.7}, "nearest_atom_to_that_site_now_A": 2.03, "Al_to_that_A": 4.03, "host_atoms_well_off_their_sites": 1, "levels": {"r²SCAN": {"highest_filled": {"eV": 0.8, "share_near_the_defect": 0.18}, "lowest_empty": {"eV": 4.49, "share_near_the_defect": 0.0}}, "HSE06": {"highest_filled": {"eV": 0.83, "share_near_the_defect": 0.19}, "lowest_empty": {"eV": 5.59, "share_near_the_defect": 0.0}}}, "over_the_lowest_form_eV": {"r²SCAN": 0.0}}, {"form": "B", "Al": {"height_A": 1.56, "neighbours_A": {"O": [1.74, 1.77, 1.8, 1.86]}, "next_atom_beyond_those_A": 2.78, "Voronoi_volume_A3": 9.2, "from_the_nearest_Hf_site_A": 1.59, "Bader_charge_e": 2.58}, "emptiest_Hf_site_before_it_was_emptied": {"height_A": 1.57, "neighbours_A": {"O": [1.97, 2.1, 2.16, 2.18, 2.19, 2.28, 2.45]}, "next_atom_beyond_those_A": 3.34, "Voronoi_volume_A3": 9.7}, "nearest_atom_to_that_site_now_A": 1.95, "Al_to_that_A": 2.83, "levels": {"r²SCAN": {"highest_filled": {"eV": 1.09, "share_near_the_defect": 0.38}, "lowest_empty": {"eV": 4.49, "share_near_the_defect": 0.0}}}, "over_the_lowest_form_eV": {"r²SCAN": 1.79}}, {"form": "C", "Al": {"height_A": 1.77, "neighbours_A": {"O": [1.79, 1.8, 1.83, 1.86]}, "next_atom_beyond_those_A": 2.76, "Voronoi_volume_A3": 9.2, "from_the_nearest_Hf_site_A": 0.58, "Bader_charge_e": 2.58}, "emptiest_Hf_site_before_it_was_emptied": {"height_A": 1.88, "neighbours_A": {"O": [2.04, 2.05, 2.14, 2.15, 2.16, 2.22, 2.22]}, "next_atom_beyond_those_A": 3.25, "Voronoi_volume_A3": 9.2}, "nearest_atom_to_that_site_now_A": 2.09, "Al_to_that_A": 3.81, "levels": {"r²SCAN": {"highest_filled": {"eV": 0.95, "share_near_the_defect": 0.4}, "lowest_empty": {"eV": 4.51, "share_near_the_defect": 0.0}}}, "over_the_lowest_form_eV": {"r²SCAN": 2.03}}, {"form": "D", "Al": {"height_A": 1.61, "neighbours_A": {"O": [1.85, 1.85, 1.89, 1.92, 1.94]}, "next_atom_beyond_those_A": 2.58, "Voronoi_volume_A3": 8.0, "from_the_nearest_Hf_site_A": 0.35, "Bader_charge_e": 2.59}, "emptiest_Hf_site_before_it_was_emptied": {"height_A": 1.18, "neighbours_A": {"O": [2.03, 2.11, 2.11, 2.14, 2.15, 2.18, 2.35]}, "next_atom_beyond_those_A": 3.35, "Voronoi_volume_A3": 9.4}, "nearest_atom_to_that_site_now_A": 1.97, "Al_to_that_A": 3.91, "host_atoms_well_off_their_sites": 2, "levels": {"r²SCAN": {"highest_filled": {"eV": 0.81, "share_near_the_defect": 0.1}, "lowest_empty": {"eV": 4.52, "share_near_the_defect": 0.0}}}, "over_the_lowest_form_eV": {"r²SCAN": 2.21}}, {"form": "E", "Al": {"height_A": 1.17, "neighbours_A": {"O": [1.7, 1.76, 1.85, 1.92]}, "next_atom_beyond_those_A": 2.68, "Voronoi_volume_A3": 9.1, "from_the_nearest_Hf_site_A": 0.86, "Bader_charge_e": 2.58}, "emptiest_Hf_site_before_it_was_emptied": {"height_A": 1.04, "neighbours_A": {"O": [2.06, 2.08, 2.13, 2.14, 2.15, 2.22, 2.35]}, "next_atom_beyond_those_A": 3.25, "Voronoi_volume_A3": 9.5}, "nearest_atom_to_that_site_now_A": 2.02, "Al_to_that_A": 2.4, "host_atoms_well_off_their_sites": 1, "levels": {"r²SCAN": {"highest_filled": {"eV": 1.11, "share_near_the_defect": 0.63}, "lowest_empty": {"eV": 4.53, "share_near_the_defect": 0.0}}}, "over_the_lowest_form_eV": {"r²SCAN": 2.58}}], "main_hops": [{"hop": 1, "between_forms": ["B", "C"], "atoms_that_move_A": [["Al", 2.57]], "Al_at_the_top": {"height_A": 1.18, "neighbours_A": {"O": [1.7, 1.75, 1.77]}, "next_atom_beyond_those_A": 2.45, "Voronoi_volume_A3": 10.4, "Bader_charge_e": 2.56}, "levels": {"r²SCAN": {"highest_filled": {"eV": 0.99, "share_near_the_defect": 0.37}, "lowest_empty": {"eV": 4.5, "share_near_the_defect": 0.0}}}, "top_over_its_two_ends_eV": {"r²SCAN": [1.6, 1.35]}, "top_over_the_lowest_form_eV": {"r²SCAN": 3.38}}, {"hop": 2, "between_forms": ["E", "D"], "atoms_that_move_A": [["Hf", 2.46], ["Hf", 1.27]], "Hf_at_the_top": {"height_A": 0.75, "neighbours_A": {"O": [1.91, 2.02, 2.03, 2.19, 2.34]}, "next_atom_beyond_those_A": 2.64, "Voronoi_volume_A3": 11.0, "Bader_charge_e": 2.68}, "levels": {"r²SCAN": {"highest_filled": {"eV": 0.98, "share_near_the_defect": 0.69}, "lowest_empty": {"eV": 4.53, "share_near_the_defect": 0.0}}, "HSE06": {"highest_filled": {"eV": 1.02, "share_near_the_defect": 0.68}, "lowest_empty": {"eV": 5.63, "share_near_the_defect": 0.0}}}, "top_over_its_two_ends_eV": {"r²SCAN": [1.79, 2.16]}, "top_over_the_lowest_form_eV": {"r²SCAN": 4.37}}], "lowest_route_along_[1-10]": {"hops_in_a_repeat": 18, "repeat_A": {"[1-10]": 3.08, "normal to [1-10]": 6.74}, "highest_hop": 2, "migration_barrier_eV": {"r²SCAN": 4.37, "HSE06": 4.45, "DD-PBE0": 4.41, "PBEsol": 4.25}}, "lowest_route_along_the_normal_to_[1-10]": {"hops_in_a_repeat": 18, "repeat_A": {"[1-10]": 3.08, "normal to [1-10]": 6.74}, "highest_hop": 2, "migration_barrier_eV": {"r²SCAN": 4.37, "HSE06": 4.45, "DD-PBE0": 4.41, "PBEsol": 4.25}}}], "result": {"in the perfect crystal": {"migration_barrier_eV": {"r²SCAN": 2.13, "HSE06": 2.24, "DD-PBE0": 2.21, "PBEsol": 2.1}}, "along [1-10]": {"migration_barrier_eV": {"r²SCAN": 4.37, "HSE06": 4.45, "DD-PBE0": 4.41, "PBEsol": 4.25}}, "along the normal to [1-10]": {"migration_barrier_eV": {"r²SCAN": 4.37, "HSE06": 4.45, "DD-PBE0": 4.41, "PBEsol": 4.25}}, "easiest_direction_less_the_perfect_crystal_eV": {"r²SCAN": 2.24, "HSE06": 2.21, "DD-PBE0": 2.2, "PBEsol": 2.15}, "agreement": "The methods agree on the sign. In r²SCAN, HSE06, DD-PBE0 and PBEsol the migration barrier is higher along the boundary. They span 0.09 eV, or 4% of the largest. A charged cell gives no segregation energy, so this doesn't say whether the boundary carries more or less than the crystal. A barrier can be higher only because the defect is bound.", "log10_rates": {"about": "The common logarithm of (kT/h) exp(−E/kT), per second, with that migration barrier as E. The prefactor is assumed, and entropies and correlation are left out, so it may be off by a few powers of ten. It's for a defect that is already there.", "at_400_C": {"easiest direction": {"r²SCAN": -19.6, "HSE06": -20.2, "DD-PBE0": -19.9, "PBEsol": -18.7, "spread": 1.5}, "perfect crystal": {"r²SCAN": -2.8, "HSE06": -3.6, "DD-PBE0": -3.4, "PBEsol": -2.6, "spread": 1.0}}, "at_1000_C": {"easiest direction": {"r²SCAN": -3.9, "HSE06": -4.2, "DD-PBE0": -4.0, "PBEsol": -3.4, "spread": 0.8}, "perfect crystal": {"r²SCAN": 5.0, "HSE06": 4.6, "DD-PBE0": 4.7, "PBEsol": 5.1, "spread": 0.5}}}}, "structures": {"of": "Al in place of Hf, with one Hf vacancy, at the boundary, relaxed in r²SCAN", "cell_A": [[11.4836, 6.7397, 0.0], [-10.3562, 6.7397, 0.0], [0.2605, 3.8348, 31.2499]], "boundary_at_z_A": 15.62, "symbols": "O O O O O O O O O O O O O O O O O O O O O O O O O O O O O O Hf Hf Hf Hf Hf Hf Hf Hf Hf Hf Hf Hf Hf Hf Hf Hf Hf Hf Hf Hf Hf Hf Hf Hf O O O O O O O O O O O O O O O O O O O O O O O O O O O O O O O O O O O O O O O O O O O O O O O O O O O O O O O O O O O O O O O O O O O O O O O O O O O O O O O O O O O O O O O O O O O O O O O O O O O O O O O O O O O O O O O O O O O O O O O O O O O O O O O O O O O O O O O O O O O O O O O O O O O O O O O O O O O O O O O O O O O O O O O O O O O O O O O O O O O O O O O O O O O O O O O O O O O O O O O O O O O O O O O O O O O O O O O O O O O O O O O O O O O O O O O O O O Hf Hf Hf Hf Hf Hf Hf Hf Hf Hf Hf Hf Hf Hf Hf Hf Hf Hf Hf Hf Hf Hf Hf Hf Hf Hf Hf Hf Hf Hf Hf Hf Hf Hf Hf Hf Hf Hf Hf Hf Hf Hf Hf Hf Hf Hf Hf Hf Hf Hf Hf Hf Hf Hf Hf Hf Hf Hf Hf Hf Hf Hf Hf Hf Hf Hf Hf Hf Hf Hf Hf Hf Hf Hf Hf Hf Hf Hf Hf Hf Hf Hf Hf Hf Hf Hf Hf Hf Hf Hf Hf Hf Hf Hf Hf Hf Hf Hf Hf Hf Hf Hf Hf Hf Hf Hf Al", "lowest_form_A": [[-1.6, 3.82, 0.24], [0.1, 6.03, 0.84], [3.37, 4.89, 0.87], [-1.16, 10.01, 29.4], [-0.01, 6.81, 29.51], [4.21, 7.61, 29.58], [2.08, 9.32, 29.64], [4.9, 5.2, 30.26], [2.14, 6.07, 30.63], [7.23, 4.02, 30.65], [-4.68, 10.56, 0.24], [-2.97, 12.77, 0.84], [0.3, 11.63, 0.87], [-4.24, 16.74, 29.4], [-3.08, 13.55, 29.51], [1.14, 14.35, 29.58], [-1.0, 16.06, 29.64], [1.83, 11.94, 30.26], [-0.93, 12.81, 30.63], [4.15, 10.76, 30.65], [2.6, 10.56, 0.24], [4.31, 12.77, 0.84], [7.58, 11.63, 0.87], [3.04, 16.74, 29.4], [4.2, 13.55, 29.51], [8.42, 14.35, 29.58], [6.28, 16.06, 29.64], [9.11, 11.94, 30.26], [6.35, 12.81, 30.63], [11.43, 10.76, 30.65], [3.79, 2.83, 0.18], [-0.14, 2.33, 0.31], [2.02, 6.42, 0.31], [-1.9, 5.86, 0.51], [5.4, 6.16, 28.51], [1.6, 5.6, 28.62], [0.35, 8.75, 28.68], [4.1, 9.41, 28.82], [0.71, 9.57, 0.18], [-3.21, 9.07, 0.31], [-1.05, 13.16, 0.31], [-4.97, 12.6, 0.51], [2.32, 12.9, 28.51], [-1.48, 12.34, 28.62], [-2.73, 15.49, 28.68], [1.02, 16.15, 28.82], [7.99, 9.57, 0.18], [4.07, 9.07, 0.31], [6.23, 13.16, 0.31], [2.31, 12.6, 0.51], [9.6, 12.9, 28.51], [5.8, 12.34, 28.62], [4.55, 15.49, 28.68], [8.3, 16.15, 28.82], [5.38, 1.52, 1.31], [0.86, 0.89, 1.56], [0.5, 3.42, 1.89], [3.23, 2.66, 2.22], [-1.85, 5.15, 2.5], [2.0, 6.09, 2.64], [2.86, 0.49, 3.65], [6.73, 1.6, 3.85], [1.66, 3.91, 4.08], [4.5, 3.23, 4.32], [3.94, 5.7, 4.79], [-0.46, 4.98, 5.01], [1.74, 7.36, 5.27], [1.42, 1.65, 5.44], [-0.84, 2.81, 6.48], [3.04, 3.84, 6.65], [-2.03, 6.21, 6.89], [0.82, 5.52, 7.14], [3.34, 1.25, 7.61], [3.11, 7.29, 7.84], [1.12, 2.92, 8.08], [4.99, 3.95, 8.25], [2.74, 5.11, 9.28], [-0.65, 6.1, 9.43], [4.62, 1.77, 9.73], [-2.9, 7.8, 9.94], [-0.34, 3.56, 10.44], [2.52, 2.88, 10.68], [4.7, 5.16, 10.88], [1.31, 6.26, 11.07], [-0.92, 7.43, 11.87], [6.03, 1.62, 12.28], [0.94, 4.12, 12.54], [3.65, 3.35, 12.89], [3.28, 5.87, 13.21], [-1.12, 5.38, 13.52], [0.82, 1.89, 13.86], [0.9, 7.46, 13.84], [5.72, 2.86, 14.6], [4.44, 6.59, 15.36], [2.31, 4.55, 15.39], [-0.36, 5.46, 15.89], [-0.16, 8.34, 16.42], [0.23, 2.98, 16.41], [4.45, 3.82, 16.52], [2.49, 7.29, 16.74], [4.84, 5.9, 17.94], [0.95, 4.9, 18.13], [5.84, 2.61, 18.41], [3.03, 3.25, 18.52], [0.64, 7.42, 19.05], [-2.18, 8.23, 19.44], [2.89, 5.85, 19.49], [6.33, 4.8, 19.7], [1.24, 3.64, 20.79], [4.61, 2.6, 20.91], [-0.64, 6.91, 21.18], [3.83, 7.65, 21.4], [4.33, 5.19, 21.85], [1.51, 5.89, 22.13], [6.56, 3.51, 22.33], [-0.43, 9.2, 22.55], [1.84, 8.07, 23.57], [5.26, 7.03, 23.73], [3.02, 4.66, 23.97], [0.2, 5.38, 24.23], [-2.37, 9.65, 24.67], [5.15, 3.58, 24.92], [-0.12, 7.94, 25.18], [3.28, 6.92, 25.35], [5.47, 5.78, 26.35], [1.63, 4.67, 26.61], [3.6, 9.14, 26.82], [0.79, 9.77, 27.03], [1.43, 7.33, 27.54], [-1.49, 8.07, 27.66], [3.53, 5.58, 27.98], [6.94, 4.69, 28.1], [2.3, 8.26, 1.31], [-2.21, 7.63, 1.56], [-2.57, 10.16, 1.89], [0.16, 9.4, 2.22], [-4.92, 11.89, 2.5], [-1.08, 12.83, 2.64], [-0.22, 7.23, 3.66], [3.66, 8.34, 3.86], [-1.42, 10.65, 4.08], [1.42, 9.97, 4.32], [0.86, 12.44, 4.79], [-3.54, 11.72, 5.01], [-1.34, 14.1, 5.27], [-1.66, 8.39, 5.44], [-3.92, 9.54, 6.47], [-0.04, 10.59, 6.65], [-5.11, 12.95, 6.89], [-2.27, 12.26, 7.14], [0.27, 7.99, 7.61], [0.04, 14.04, 7.84], [-1.96, 9.65, 8.07], [1.92, 10.7, 8.25], [-0.33, 11.86, 9.28], [-3.73, 12.87, 9.46], [1.54, 8.52, 9.73], [-5.96, 14.54, 9.96], [-3.43, 10.26, 10.41], [-0.57, 9.65, 10.66], [1.63, 11.94, 10.88], [-1.79, 13.0, 11.08], [-4.01, 14.12, 12.09], [2.92, 8.32, 12.26], [-2.18, 10.81, 12.5], [0.65, 10.13, 12.82], [0.23, 12.65, 13.21], [-4.32, 11.94, 13.44], [-2.27, 8.52, 13.92], [-2.11, 14.24, 13.85], [2.67, 9.67, 14.53], [1.4, 13.36, 15.37], [-0.8, 11.02, 15.05], [-3.53, 12.14, 15.74], [-3.82, 14.77, 16.33], [-2.68, 9.78, 16.43], [1.32, 10.71, 16.52], [-0.61, 14.41, 16.34], [2.09, 12.87, 18.01], [-2.02, 11.55, 18.12], [2.84, 9.17, 18.37], [0.23, 9.78, 18.61], [-2.55, 14.25, 18.92], [-5.3, 14.92, 19.24], [-0.17, 12.9, 19.56], [3.18, 11.43, 19.74], [-1.79, 10.44, 20.74], [1.56, 9.25, 20.98], [-3.71, 13.74, 21.12], [0.83, 14.47, 21.49], [1.22, 11.92, 21.83], [-1.58, 12.67, 22.1], [3.47, 10.26, 22.36], [-3.5, 15.97, 22.53], [-1.23, 14.83, 23.55], [2.19, 13.72, 23.75], [-0.06, 11.4, 23.97], [-2.89, 12.12, 24.2], [-5.45, 16.39, 24.67], [2.07, 10.32, 24.93], [-3.18, 14.69, 25.16], [0.2, 13.66, 25.34], [2.4, 12.52, 26.36], [-1.45, 11.42, 26.6], [0.52, 15.89, 26.82], [-2.28, 16.52, 27.03], [-1.65, 14.07, 27.54], [-4.57, 14.81, 27.66], [0.45, 12.32, 27.98], [3.86, 11.43, 28.1], [9.58, 8.26, 1.31], [5.07, 7.63, 1.56], [4.71, 10.16, 1.89], [7.44, 9.4, 2.22], [2.36, 11.89, 2.5], [6.2, 12.83, 2.64], [7.06, 7.23, 3.66], [10.94, 8.34, 3.86], [5.86, 10.65, 4.08], [8.7, 9.97, 4.32], [8.14, 12.43, 4.79], [3.74, 11.72, 5.01], [5.94, 14.1, 5.27], [5.62, 8.39, 5.44], [3.36, 9.55, 6.48], [7.24, 10.58, 6.65], [2.17, 12.96, 6.89], [5.01, 12.26, 7.14], [7.54, 7.98, 7.6], [7.31, 14.02, 7.83], [5.31, 9.65, 8.08], [9.19, 10.69, 8.25], [6.94, 11.83, 9.29], [3.56, 12.86, 9.45], [8.83, 8.52, 9.72], [1.35, 14.57, 9.95], [3.83, 10.27, 10.45], [6.69, 9.57, 10.66], [8.92, 11.91, 10.89], [5.51, 13.0, 11.07], [3.29, 14.16, 12.04], [10.22, 8.36, 12.21], [5.13, 10.83, 12.53], [7.87, 10.1, 12.82], [7.47, 12.61, 13.18], [3.01, 12.01, 13.45], [4.98, 8.59, 13.88], [5.2, 14.18, 13.82], [10.03, 9.77, 14.41], [8.68, 13.13, 15.34], [6.5, 11.21, 15.33], [3.72, 12.12, 15.75], [3.53, 14.83, 16.33], [4.39, 9.7, 16.42], [8.67, 10.55, 16.45], [6.44, 13.88, 16.43], [9.02, 12.51, 18.0], [5.12, 11.72, 18.05], [10.13, 9.21, 18.38], [7.25, 10.04, 18.51], [4.78, 14.28, 18.99], [1.96, 15.02, 19.27], [7.02, 12.7, 19.41], [10.5, 11.48, 19.75], [5.42, 10.37, 20.73], [8.82, 9.28, 20.92], [3.56, 13.72, 21.11], [7.89, 14.39, 21.38], [8.46, 11.92, 21.79], [5.66, 12.62, 22.08], [10.73, 10.3, 22.36], [3.79, 15.94, 22.55], [6.04, 14.8, 23.55], [9.44, 13.75, 23.72], [7.22, 11.4, 23.96], [4.41, 12.12, 24.22], [1.82, 16.37, 24.67], [9.35, 10.33, 24.92], [4.09, 14.69, 25.16], [7.48, 13.66, 25.35], [9.68, 12.52, 26.35], [5.83, 11.42, 26.61], [7.8, 15.89, 26.82], [5.0, 16.51, 27.03], [5.63, 14.07, 27.54], [2.71, 14.81, 27.66], [7.73, 12.32, 27.98], [11.14, 11.43, 28.1], [0.14, 5.14, 2.99], [3.52, 4.65, 3.08], [1.37, 1.94, 3.22], [4.76, 1.46, 3.33], [3.72, 7.45, 5.83], [-0.16, 6.94, 5.92], [4.93, 4.26, 6.05], [1.07, 3.77, 6.14], [3.1, 3.0, 8.66], [6.5, 2.5, 8.73], [1.24, 6.56, 8.89], [4.64, 6.06, 8.96], [-0.6, 5.36, 11.52], [2.79, 4.83, 11.57], [0.65, 2.13, 11.71], [4.05, 1.62, 11.85], [2.91, 7.66, 14.29], [-0.89, 7.17, 14.9], [4.26, 4.44, 14.5], [0.39, 3.98, 14.62], [4.47, 7.92, 17.23], [2.86, 4.98, 17.44], [6.38, 4.39, 17.53], [0.92, 5.72, 20.05], [4.81, 6.21, 20.11], [-0.39, 8.87, 20.28], [6.63, 2.67, 20.31], [4.58, 3.43, 22.83], [1.17, 3.93, 22.94], [3.35, 6.62, 23.08], [-0.05, 7.11, 23.16], [5.19, 7.9, 25.65], [1.78, 8.36, 25.75], [-0.27, 4.35, 25.91], [3.59, 4.8, 25.99], [-2.93, 11.88, 2.99], [0.44, 11.39, 3.09], [-1.71, 8.68, 3.22], [1.68, 8.2, 3.33], [0.64, 14.19, 5.83], [-3.24, 13.68, 5.91], [1.86, 11.0, 6.06], [-2.01, 10.51, 6.14], [0.02, 9.75, 8.66], [3.42, 9.25, 8.76], [-1.82, 13.3, 8.89], [1.58, 12.82, 8.97], [-3.68, 12.04, 11.45], [-0.26, 11.58, 11.59], [-2.44, 8.82, 11.7], [0.91, 8.38, 11.82], [-0.07, 14.44, 14.27], [-4.01, 13.81, 14.48], [1.26, 11.22, 14.52], [-2.81, 10.6, 14.53], [1.33, 14.63, 17.22], [-2.13, 15.39, 17.29], [-0.79, 10.33, 16.97], [3.15, 11.19, 17.51], [-2.04, 12.53, 19.95], [1.71, 13.01, 20.08], [-3.44, 15.71, 20.2], [3.5, 9.39, 20.36], [1.48, 10.19, 22.84], [-1.91, 10.7, 22.91], [0.28, 13.37, 23.07], [-3.12, 13.88, 23.12], [2.11, 14.63, 25.65], [-1.29, 15.11, 25.74], [-3.33, 11.1, 25.89], [0.5, 11.54, 25.99], [4.35, 11.88, 2.99], [7.72, 11.39, 3.08], [5.57, 8.68, 3.22], [8.96, 8.2, 3.33], [7.92, 14.18, 5.83], [4.04, 13.68, 5.92], [9.14, 11.0, 6.06], [5.26, 10.51, 6.14], [7.3, 9.74, 8.66], [10.72, 9.26, 8.76], [5.45, 13.3, 8.89], [8.86, 12.79, 8.97], [3.6, 12.07, 11.48], [7.0, 11.56, 11.56], [4.83, 8.84, 11.72], [8.22, 8.36, 11.81], [7.22, 14.3, 14.4], [3.31, 13.86, 14.55], [8.54, 11.22, 14.44], [4.61, 10.67, 14.62], [5.3, 15.3, 17.32], [7.1, 11.94, 17.31], [10.52, 11.15, 17.58], [5.09, 12.49, 19.95], [8.94, 13.02, 20.01], [3.84, 15.69, 20.24], [10.81, 9.4, 20.37], [8.76, 10.21, 22.83], [5.37, 10.68, 22.92], [7.54, 13.36, 23.04], [4.15, 13.86, 23.14], [9.38, 14.65, 25.64], [5.99, 15.1, 25.74], [3.94, 11.1, 25.9], [7.78, 11.55, 25.99], [1.26, 8.38, 17.67]], "top_of_the_easiest_route_A": [[-1.6, 3.82, 0.24], [0.1, 6.03, 0.84], [3.37, 4.89, 0.87], [-1.16, 10.01, 29.4], [-0.01, 6.81, 29.51], [4.21, 7.61, 29.58], [2.08, 9.32, 29.64], [4.9, 5.2, 30.26], [2.14, 6.07, 30.63], [7.23, 4.02, 30.65], [-4.68, 10.56, 0.24], [-2.97, 12.77, 0.84], [0.3, 11.63, 0.87], [-4.24, 16.74, 29.4], [-3.08, 13.55, 29.51], [1.14, 14.35, 29.58], [-1.0, 16.06, 29.64], [1.83, 11.94, 30.26], [-0.93, 12.81, 30.63], [4.15, 10.76, 30.65], [2.6, 10.56, 0.24], [4.31, 12.77, 0.84], [7.58, 11.63, 0.87], [3.04, 16.74, 29.4], [4.2, 13.55, 29.51], [8.42, 14.35, 29.58], [6.28, 16.06, 29.64], [9.11, 11.94, 30.26], [6.35, 12.81, 30.63], [11.43, 10.76, 30.65], [3.79, 2.83, 0.18], [-0.14, 2.33, 0.31], [2.02, 6.42, 0.31], [-1.9, 5.86, 0.51], [5.4, 6.16, 28.51], [1.6, 5.6, 28.62], [0.35, 8.75, 28.68], [4.1, 9.41, 28.82], [0.71, 9.57, 0.18], [-3.21, 9.07, 0.31], [-1.05, 13.16, 0.31], [-4.97, 12.6, 0.51], [2.32, 12.9, 28.51], [-1.48, 12.34, 28.62], [-2.73, 15.49, 28.68], [1.02, 16.15, 28.82], [7.99, 9.57, 0.18], [4.07, 9.07, 0.31], [6.23, 13.16, 0.31], [2.31, 12.6, 0.51], [9.6, 12.9, 28.51], [5.8, 12.34, 28.62], [4.55, 15.49, 28.68], [8.3, 16.15, 28.82], [5.39, 1.51, 1.31], [0.87, 0.89, 1.55], [0.5, 3.41, 1.9], [3.24, 2.64, 2.22], [-1.84, 5.15, 2.5], [2.0, 6.07, 2.64], [2.88, 0.47, 3.66], [6.76, 1.55, 3.86], [1.67, 3.88, 4.08], [4.53, 3.2, 4.31], [3.95, 5.65, 4.81], [-0.44, 4.95, 5.02], [1.76, 7.33, 5.28], [1.44, 1.61, 5.45], [-0.81, 2.76, 6.48], [3.07, 3.78, 6.66], [-2.0, 6.16, 6.91], [0.85, 5.47, 7.15], [3.37, 1.19, 7.62], [3.14, 7.22, 7.84], [1.15, 2.86, 8.09], [5.02, 3.87, 8.26], [2.8, 5.03, 9.3], [-0.6, 6.06, 9.47], [4.64, 1.7, 9.74], [-2.86, 7.74, 10.02], [-0.3, 3.47, 10.45], [2.54, 2.79, 10.69], [4.74, 5.11, 10.95], [1.36, 6.17, 11.1], [-0.84, 7.32, 12.08], [6.0, 1.68, 12.37], [0.96, 4.02, 12.58], [3.69, 3.23, 12.88], [3.32, 5.73, 13.33], [-1.18, 5.16, 13.46], [0.88, 1.77, 13.92], [1.04, 7.41, 13.85], [4.88, 2.29, 15.07], [4.76, 6.62, 15.36], [2.41, 4.34, 15.47], [-0.36, 5.34, 15.74], [-0.67, 7.98, 16.34], [0.3, 2.95, 16.53], [4.72, 4.08, 16.66], [2.38, 7.16, 16.44], [4.52, 6.18, 18.07], [0.97, 5.05, 18.1], [5.99, 2.63, 18.35], [3.01, 3.19, 18.31], [0.64, 7.53, 19.01], [-2.2, 8.21, 19.21], [2.85, 5.62, 19.65], [6.21, 4.85, 19.86], [1.21, 3.6, 20.74], [4.58, 2.67, 20.87], [-0.66, 7.04, 21.14], [3.71, 7.69, 21.36], [4.32, 5.25, 21.91], [1.45, 5.91, 22.12], [6.52, 3.51, 22.37], [-0.43, 9.25, 22.56], [1.82, 8.1, 23.55], [5.22, 7.09, 23.71], [2.98, 4.7, 23.98], [0.15, 5.4, 24.21], [-2.38, 9.67, 24.68], [5.12, 3.6, 24.92], [-0.13, 7.96, 25.17], [3.26, 6.94, 25.34], [5.46, 5.8, 26.34], [1.62, 4.69, 26.6], [3.59, 9.16, 26.81], [0.78, 9.79, 27.03], [1.43, 7.34, 27.53], [-1.5, 8.08, 27.66], [3.52, 5.58, 27.97], [6.93, 4.7, 28.1], [2.31, 8.25, 1.31], [-2.2, 7.63, 1.55], [-2.57, 10.15, 1.9], [0.17, 9.38, 2.22], [-4.92, 11.89, 2.5], [-1.08, 12.81, 2.64], [-0.2, 7.21, 3.66], [3.68, 8.29, 3.86], [-1.4, 10.62, 4.08], [1.46, 9.94, 4.31], [0.86, 12.39, 4.81], [-3.52, 11.69, 5.02], [-1.33, 14.08, 5.28], [-1.64, 8.35, 5.45], [-3.88, 9.5, 6.48], [0.0, 10.5, 6.66], [-5.07, 12.89, 6.91], [-2.21, 12.21, 7.14], [0.29, 7.92, 7.63], [0.07, 13.97, 7.85], [-1.92, 9.6, 8.1], [1.96, 10.62, 8.26], [-0.3, 11.77, 9.29], [-3.66, 12.71, 9.47], [1.61, 8.43, 9.74], [-5.89, 14.47, 9.95], [-3.49, 10.18, 10.47], [-0.5, 9.5, 10.68], [1.69, 11.8, 10.86], [-1.71, 12.96, 11.08], [-3.94, 14.02, 11.96], [3.0, 8.22, 12.25], [-2.06, 10.79, 12.39], [0.62, 10.02, 12.91], [0.37, 12.55, 13.16], [-4.26, 11.73, 13.65], [-2.34, 8.32, 13.8], [-1.98, 14.06, 13.76], [2.73, 9.6, 14.6], [1.56, 13.21, 15.34], [-0.98, 12.02, 15.5], [-3.64, 12.51, 16.68], [-3.29, 14.89, 16.06], [-3.0, 9.62, 16.25], [1.2, 10.49, 16.42], [-0.29, 14.24, 16.66], [1.78, 12.56, 17.92], [-2.17, 11.36, 18.22], [2.73, 9.34, 18.41], [-0.03, 9.93, 18.48], [-2.57, 14.25, 18.87], [-5.26, 15.02, 19.25], [-0.27, 12.67, 19.37], [3.24, 11.55, 19.71], [-1.86, 10.39, 20.76], [1.52, 9.37, 20.91], [-3.73, 13.81, 21.12], [0.69, 14.4, 21.34], [1.19, 11.94, 21.8], [-1.64, 12.65, 22.06], [3.45, 10.29, 22.33], [-3.51, 16.01, 22.54], [-1.25, 14.83, 23.53], [2.14, 13.8, 23.69], [-0.07, 11.45, 23.95], [-2.91, 12.15, 24.2], [-5.46, 16.42, 24.66], [2.05, 10.34, 24.92], [-3.2, 14.72, 25.16], [0.18, 13.68, 25.33], [2.38, 12.54, 26.34], [-1.46, 11.44, 26.59], [0.51, 15.9, 26.82], [-2.29, 16.53, 27.03], [-1.65, 14.08, 27.53], [-4.58, 14.82, 27.66], [0.45, 12.33, 27.97], [3.86, 11.44, 28.1], [9.59, 8.25, 1.31], [5.08, 7.63, 1.55], [4.71, 10.15, 1.9], [7.45, 9.38, 2.22], [2.36, 11.89, 2.5], [6.2, 12.81, 2.64], [7.08, 7.21, 3.66], [10.96, 8.29, 3.86], [5.88, 10.61, 4.08], [8.74, 9.95, 4.31], [8.15, 12.4, 4.81], [3.76, 11.68, 5.01], [5.96, 14.08, 5.28], [5.64, 8.34, 5.45], [3.4, 9.5, 6.48], [7.28, 10.5, 6.65], [2.2, 12.89, 6.9], [5.06, 12.21, 7.13], [7.55, 7.91, 7.64], [7.35, 13.98, 7.86], [5.36, 9.61, 8.09], [9.24, 10.63, 8.26], [7.0, 11.78, 9.28], [3.6, 12.79, 9.45], [8.87, 8.46, 9.74], [1.38, 14.48, 9.97], [3.91, 10.18, 10.45], [6.76, 9.54, 10.68], [8.96, 11.83, 10.89], [5.56, 12.93, 11.03], [3.29, 14.06, 12.07], [10.28, 8.28, 12.29], [5.21, 10.79, 12.52], [7.92, 10.0, 12.88], [7.57, 12.52, 13.21], [3.03, 11.86, 13.4], [4.97, 8.6, 13.81], [5.26, 13.82, 13.65], [10.04, 9.57, 14.58], [8.73, 13.2, 15.4], [6.55, 11.2, 15.4], [3.76, 11.95, 15.71], [3.66, 14.64, 16.27], [4.54, 9.48, 16.49], [8.76, 10.6, 16.52], [6.84, 13.9, 16.81], [9.09, 12.65, 17.99], [5.15, 11.7, 18.05], [10.11, 9.43, 18.49], [7.26, 9.99, 18.46], [4.87, 14.31, 18.91], [1.98, 14.89, 19.16], [7.08, 12.58, 19.47], [10.52, 11.57, 19.78], [5.42, 10.42, 20.74], [8.79, 9.36, 20.92], [3.54, 13.79, 21.06], [7.94, 14.45, 21.34], [8.5, 11.97, 21.84], [5.65, 12.69, 22.06], [10.73, 10.27, 22.37], [3.78, 15.98, 22.56], [6.02, 14.83, 23.54], [9.42, 13.82, 23.71], [7.2, 11.46, 23.95], [4.37, 12.16, 24.19], [1.81, 16.4, 24.68], [9.32, 10.34, 24.92], [4.07, 14.7, 25.15], [7.46, 13.69, 25.34], [9.66, 12.54, 26.34], [5.82, 11.44, 26.59], [7.79, 15.9, 26.82], [4.98, 16.52, 27.03], [5.62, 14.08, 27.53], [2.7, 14.81, 27.66], [7.72, 12.33, 27.97], [11.13, 11.44, 28.1], [0.15, 5.13, 3.0], [3.53, 4.63, 3.09], [1.38, 1.92, 3.23], [4.78, 1.43, 3.34], [3.74, 7.4, 5.84], [-0.13, 6.9, 5.93], [4.96, 4.21, 6.07], [1.09, 3.72, 6.15], [3.13, 2.94, 8.68], [6.54, 2.45, 8.79], [1.31, 6.5, 8.91], [4.71, 5.98, 9.01], [-0.54, 5.25, 11.48], [2.86, 4.75, 11.64], [0.67, 2.04, 11.74], [4.06, 1.52, 11.8], [3.13, 7.58, 14.34], [-0.88, 7.02, 14.43], [4.32, 4.26, 14.56], [0.43, 3.81, 14.66], [5.31, 7.71, 17.04], [1.11, 8.52, 17.29], [2.92, 5.1, 17.42], [0.9, 5.78, 20.05], [4.72, 6.28, 20.1], [-0.37, 8.98, 20.21], [6.58, 2.77, 20.29], [4.54, 3.48, 22.84], [1.16, 3.95, 22.93], [3.33, 6.65, 23.08], [-0.08, 7.16, 23.15], [5.17, 7.94, 25.65], [1.77, 8.38, 25.75], [-0.28, 4.37, 25.9], [3.57, 4.82, 26.0], [-2.93, 11.86, 3.0], [0.45, 11.37, 3.09], [-1.7, 8.65, 3.23], [1.7, 8.17, 3.34], [0.66, 14.14, 5.84], [-3.21, 13.63, 5.93], [1.89, 10.95, 6.07], [-1.98, 10.46, 6.16], [0.07, 9.67, 8.68], [3.47, 9.17, 8.76], [-1.8, 13.23, 8.91], [1.61, 12.73, 8.99], [-3.61, 11.97, 11.56], [-0.27, 11.48, 11.58], [-2.39, 8.84, 11.8], [1.02, 8.28, 11.86], [-0.03, 14.2, 14.33], [-3.33, 13.05, 14.87], [1.35, 11.14, 14.45], [1.77, 14.56, 17.1], [-1.82, 15.42, 17.36], [-0.32, 11.72, 17.37], [3.31, 11.08, 17.49], [-2.25, 12.49, 19.94], [1.64, 12.96, 20.04], [-3.48, 15.74, 20.21], [3.51, 9.45, 20.31], [1.47, 10.21, 22.84], [-1.94, 10.7, 22.91], [0.24, 13.38, 23.04], [-3.15, 13.9, 23.12], [2.09, 14.65, 25.64], [-1.31, 15.12, 25.74], [-3.35, 11.12, 25.89], [0.5, 11.56, 25.98], [4.35, 11.86, 3.0], [7.73, 11.37, 3.09], [5.58, 8.65, 3.23], [8.98, 8.17, 3.34], [7.94, 14.15, 5.84], [4.06, 13.64, 5.92], [9.17, 10.96, 6.07], [5.3, 10.45, 6.15], [7.34, 9.68, 8.67], [10.74, 9.18, 8.76], [5.5, 13.24, 8.88], [8.9, 12.76, 9.0], [3.66, 11.96, 11.44], [7.04, 11.49, 11.58], [4.93, 8.75, 11.75], [8.26, 8.26, 11.83], [7.24, 14.29, 14.28], [3.4, 13.7, 14.38], [8.57, 11.1, 14.47], [4.72, 10.48, 14.61], [8.86, 14.7, 17.13], [5.45, 15.48, 17.1], [7.13, 11.8, 17.37], [10.61, 11.23, 17.55], [5.11, 12.59, 19.94], [8.96, 13.01, 20.1], [3.88, 15.72, 20.08], [10.79, 9.44, 20.39], [8.73, 10.22, 22.84], [5.34, 10.73, 22.9], [7.53, 13.41, 23.04], [4.12, 13.91, 23.1], [9.36, 14.67, 25.66], [5.96, 15.12, 25.74], [3.94, 11.12, 25.88], [7.77, 11.56, 25.98], [6.61, 4.12, 17.31]]}, "notes_on_the_results": {"doubts": ["For Al in place of Hf, with one Hf vacancy, at the boundary: the two grains differ in potential, which draws its charge to one side, and which a real boundary's space charge would partly screen."]}, "run_times": ["search for forms and paths on the learned potential PET-MAD, 2 runs (239 to 395 atoms): 2 to 37,937 s each on 16 vCPUs (AMD EPYC, AMD EPYC 9755).", "r²SCAN relaxations of forms, paths and saddles in the DFT code, 85 runs (239 to 395 atoms): 9 to 347 s each on one H100.", "search for forms and paths on the learned potential PET-MAD, 20 runs (239 to 395 atoms): 2 to 17,161 s each on 8 vCPUs (AMD EPYC, AMD EPYC 9755, Intel Xeon).", "r²SCAN single point, with a search for lower electronic states, in the DFT code, 17 runs (239 to 396 atoms): 27 to 75 s each on one H100.", "HSE06 stresses of the perfect crystal, for its lattice, in the DFT code (12 atoms): 42 s on 16 vCPUs (AMD EPYC).", "HSE06 single point, with a search for lower electronic states, in the DFT code, 5 runs (239 to 396 atoms): 86 to 272 s each on one H100.", "r²SCAN electronic permittivity of the perfect crystal (12 atoms): 29 s on 16 vCPUs (AMD EPYC).", "DD-PBE0 stresses of the perfect crystal, for its lattice, in the DFT code (12 atoms): 34 s on 16 vCPUs (AMD EPYC).", "DD-PBE0 single point, with a search for lower electronic states, in the DFT code, 5 runs (239 to 396 atoms): 98 to 315 s each on one H100.", "PBEsol stresses of the perfect crystal, for its lattice, in the DFT code (12 atoms): 10 s on 16 vCPUs (AMD EPYC).", "PBEsol single point, with a search for lower electronic states, in the DFT code, 5 runs (239 to 396 atoms): 16 to 37 s each on one H100.", "r²SCAN band edges of the perfect crystal (12 atoms): 5 s on 16 vCPUs (AMD EPYC).", "HSE06 band edges of the perfect crystal (12 atoms): 14 s on 16 vCPUs (AMD EPYC).", "DD-PBE0 band edges of the perfect crystal (12 atoms): 16 s on 16 vCPUs (AMD EPYC).", "PBEsol band edges of the perfect crystal (12 atoms): 4 s on 16 vCPUs (AMD EPYC).", "r²SCAN relaxations of forms, paths and saddles in the DFT code, 42 runs (239 atoms): 134 to 3,706 s each on 16 vCPUs (AMD EPYC 9755, Intel Xeon 6975P-C, Intel Xeon Platinum 8488C).", "HSE06 single point, with a search for lower electronic states, in the DFT code (240 atoms): 86 s on one H200.", "DD-PBE0 single point, with a search for lower electronic states, in the DFT code (240 atoms): 99 s on one H200.", "PBEsol single point, with a search for lower electronic states, in the DFT code (240 atoms): 21 s on one H200."]}